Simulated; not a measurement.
{"formula": "Ag2CdGeS4", "space_group": "Pna2_1", "property": "refractive index and optical absorption", "method": {"name": "r²SCAN by independent particles, moved to HSE06's gap, without excitons, local fields, phonons or spin–orbit coupling", "program": "dft", "known_error": "In our tests on 54 crystals with direct gaps over 1.2 eV, it missed the refractive index measured below the gap by 3% on average, while Abbe numbers were about a quarter too high, and absorption near the edge was often only half the measured."}, "notes": ["The onsets share the error of HSE06's gap. In our tests on 80 compounds of Cu or Ag, HSE06 missed the measured gap by 0.35 eV on average, and was usually too narrow.", "The remaining notes are on the crystal's structure and ground state.", "r²SCAN puts Cu's and Ag's filled d levels too high, so such a compound's gap is typically 0.6 to 1.1 eV too narrow, and can close."], "caution": "Some of these results are doubtful; see the notes after them.", "structure": {"cell": {"a": 13.821, "b": 8.041, "c": 6.639}, "sites": [["Ag", "4a", 0.0758, 0.2413, 0], ["Ag", "4a", 0.1604, 0.9995, 0.482], ["Cd", "4a", 0.1583, 0.4877, 0.4908], ["Ge", "4a", 0.0902, 0.7424, 0.9971], ["S", "4a", 0.0606, 0.2417, 0.615], ["S", "4a", 0.092, 0.7455, 0.6621], ["S", "4a", 0.164, 0.5132, 0.1074], ["S", "4a", 0.1648, 0.973, 0.1041]], "relaxed_in": "r²SCAN", "starting_structure": "a calculated one from the Materials Project"}, "values": {"refractive_index_at_long_wavelengths": 2.44, "electronic_permittivity": 5.93, "refractive_index_at_589_nm": 2.72, "refractive_index_at_589_nm_by_polarisation": {"along a": 2.7, "along b": 2.72, "along c": 2.75}, "birefringence_at_long_wavelengths": 0.039, "birefringence_at_589_nm": 0.055, "abbe_number": null, "onset_of_direct_absorption_at_1_per_μm_eV": 2.06, "onset_above_band_gap_eV": 0.05, "onset_of_direct_absorption_at_10_per_μm_eV": 3.16, "direct_absorption_at_589_nm_per_μm": 1.7, "efficiency_of_an_ideal_solar_cell_0.5_μm_thick_by_direct_absorption_percent": 20.9}, "measured": ["The measured optical gap is 2.32 eV, at an unstated temperature, by diffuse reflectance spectroscopy, taken here to be of the form with space group Pna2_1 (from a paper on the web site osti.gov).", "A measured optical gap includes the effect of vibrations, which usually narrow it, by as much as 1 eV in the widest gaps. The exciton's binding lowers it too, and only some calculations include that. It can lie above a calculated one where the gap is indirect or forbidden, or where it is read from a Tauc plot, which depends on the kind of transition that is assumed."], "ground_state": {"method": "r²SCAN", "program": "dft", "energy_above_hull_meV_per_atom": 0, "magnetic_order": "none"}, "notes_on_the_results": {"notes": ["Every transition is moved up by 0.69 eV, which makes the least direct gap 2.01 eV, as in HSE06. That is also its band gap.", "The transition across r²SCAN's least direct gap, at Γ, is allowed: its Kane energy 2|p|²/m is 3.51 eV, as a mean over polarisations (5.3 along a, 5.2 along b and 0.00 along c). That is summed over the 2 transitions within about 0.03 eV of the lowest. Another strong transition lies only 0.12 eV higher, and isn't counted.", "Some polarisation reaches 1 per μm at 2.03 eV, and at 2.14 eV all of them do, a spread of 0.11 eV. By axis, it is first reached at 2.03 eV along a, 2.04 eV along b and 2.14 eV along c.", "Up to 9 eV, the mean ε₂, smoothed, has a peak of 7.7 at 7.9 eV.", "Light of 589 nm lies above the direct gap, so the index there is the real part of a complex one, which we haven't tested and which can change fast with the wavelength. The mean index rises by 0.0849 from 656 to 486 nm, for an Abbe number of 20.3, which doesn't count, since the crystal absorbs at or near those wavelengths.", "Sunlight (AM1.5G) offers 14.5 mA/cm² above the band gap of 2.01 eV, of which a film 500 nm thick on a mirror, with no reflection at its front, absorbs 13.3. With only the radiative loss of a perfect absorber with that gap, a film's efficiency would be 20.9%."]}, "run_times": {"this_property": ["HSE06 single point (32 atoms, 16 k-points): 48 s on 32 vCPUs (AMD EPYC).", "r²SCAN single point with independent-particle optics (32 atoms, 24 k-points, 137 empty bands): 13 min on 16 vCPUs (AMD EPYC).", "r²SCAN single point with independent-particle optics (32 atoms, 24 k-points, 1 k-point for the optics, 46 empty bands): 1.7 min on 4 vCPUs (AMD EPYC).", "Together these used 4.0 vCPU-hours."]}}